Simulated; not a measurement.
{"formula": "Sr2Ni4Sn3Ge", "space_group": "P-4m2", "property": "relaxed structure and formation energy", "method": {"name": "r²SCAN", "program": "dft", "known_error": "On alloys and other crystals with few anions or none in our tests, it missed measured formation enthalpies by 0.05 eV per atom and volumes by 1.5% on average. Its competing phases and elements may have used any of our builds. Put on one zero, their energies agreed within 0.13 meV per atom in nine of ten, but about one magnetic run in fifty ended in another state."}, "notes": ["A learned potential took the relaxation's first steps, and DFT finished it. No distortion of lower symmetry was looked for, except any that an order of spins or orbitals brings, so the crystal may be unstable against one.", "The values with spin–orbit coupling rest on a further run, with no atom moved. All the others leave it out.", "The hull is built from a list of measured and predicted phases of these elements, in the same method. Most of those were relaxed by a learned potential and then loosely by DFT, which in a few left the potential's cell as it was.", "In our tests the cohesive energies of 22 transition metals missed by 0.4 eV per atom on average, and a compound carries its elements' errors in proportion.", "The states at the Fermi level are averaged over about 0.1 eV.", "A label such as Ni1 counts that element's sites, in the structure's order.", "Our list of phases has no other structure of this formula, so none was compared.", "r²SCAN puts grey tin, the reference for Sn, about 0.1 eV per atom too far below white tin, the metal (against the real difference in Mehl et al., arXiv:2010.07168). So a metal's formation energy can be about 0.1 eV too high for each Sn atom, as our fit to measured intermetallics also finds, with a wide scatter. That changes its energy above the hull only where elemental Sn is a competing phase."], "values": {"formation_energy_eV_per_atom": -0.394, "energy_above_hull_meV_per_atom": 73, "cohesive_energy_eV_per_atom": 3.98, "band_gap_eV": 0.0, "states_at_fermi_level_per_eV_per_atom": 0.56, "unenhanced_sommerfeld_coefficient_mJ_per_K2_per_mol_of_atoms": 1.32, "density_g_per_cm3": 6.98, "volume_Å3_per_atom": 19.95, "magnetic_order": "none", "formation_energy_with_spin_orbit_eV_per_atom": -0.394, "band_gap_with_spin_orbit_eV": 0.0, "states_at_fermi_level_with_spin_orbit_per_eV_per_atom": 0.56, "dimensions_of_bonding": 3, "is_polar": false, "nearest_neighbours_Å": {"Ni–Ge": 2.52, "Ni–Sn": 2.52, "Sr–Sn": 3.37}, "neighbours": {"Sr": "6 Sn (2 at 3.37 and 4 at 3.38 Å), 2 Ge at 3.37 Å and 8 Ni (4 at 3.39 and 4 at 3.40 Å) [1 more Sn at 3.83 Å]", "Ni1 and Ni2": "4 Sn at 2.54 Å, 4 Ni at 3.12 Å and 4 Sr at 3.39 Å", "Ni3": "3 Sn (2 at 2.52 and 1 at 2.63 Å), 2 Ge at 2.52 Å and 4 Sr at 3.40 Å", "Sn1": "4 Ni at 2.52 Å, 4 Ge at 3.12 Å and 4 Sr at 3.37 Å", "Sn2": "5 Ni (4 at 2.54 and 1 at 2.63 Å) and 4 Sr at 3.38 Å [1 more Sr at 3.83 Å]", "Ge": "4 Ni at 2.52 Å, 4 Sn at 3.12 Å and 4 Sr at 3.37 Å"}, "lowest_mixture_of_other_formulas": [{"formula": "SrSn", "space_group": "Cmcm", "share_of_atoms": 0.36, "formation_energy_eV_per_atom": -0.795, "structure_is_from": "the Materials Project"}, {"formula": "Ni3Sn2", "space_group": "Pnma", "share_of_atoms": 0.3, "formation_energy_eV_per_atom": -0.215, "structure_is_from": "the Materials Project"}, {"formula": "SrNi5Ge3", "space_group": "Cmcm", "share_of_atoms": 0.18, "formation_energy_eV_per_atom": -0.428, "structure_is_from": "Alexandria"}, {"formula": "Ni3Ge", "space_group": "Pm-3m", "share_of_atoms": 0.16, "formation_energy_eV_per_atom": -0.244, "structure_is_from": "the Materials Project"}], "energy_above_that_mixture_meV_per_atom": 73}, "structure": {"cell": {"a": 4.417, "c": 10.225}, "sites": [["Sr", "2g", 0, 0.5, 0.251], ["Ni", "1a", 0, 0, 0], ["Ni", "1b", 0.5, 0.5, 0], ["Ni", "2g", 0, 0.5, 0.6189], ["Sn", "1c", 0.5, 0.5, 0.5], ["Sn", "2g", 0, 0.5, 0.8765], ["Ge", "1d", 0, 0, 0.5]], "relaxed_in": "r²SCAN", "before_relaxation": {"source": "a calculated one from the Alexandria database", "space_group": "P-4m2", "cell": {"a": 4.45, "c": 10.351}, "sites": [["Sr", "2g", 0, 0.5, 0.2504], ["Ni", "1a", 0, 0, 0], ["Ni", "1b", 0.5, 0.5, 0], ["Ni", "2g", 0, 0.5, 0.6212], ["Sn", "1c", 0.5, 0.5, 0.5], ["Sn", "2g", 0, 0.5, 0.8766], ["Ge", "1d", 0, 0, 0.5]]}}, "notes_on_the_results": {"notes": ["The formation energy is relative to fcc Sr (ferromagnetic in r²SCAN, unlike the real metal; the moments lower that metal by about 8 meV per Sr atom), ferromagnetic fcc Ni, grey Sn and diamond Ge.", "No lower state came from starting with parallel or opposed spins."]}, "run_times": {"relaxation_and_ground_state": ["The learned potential PET-OMat, first guess at the structure, which DFT may not use (10 atoms): 9 s on 4 vCPUs (Intel Xeon).", "r²SCAN single point, 9 runs (10 atoms): from 15 s (196 k-points, light settings) to 28 s (192 k-points, spin-polarised, light settings) on 4 vCPUs (AMD EPYC), summing to 3.4 min.", "r²SCAN single point, 3 runs (20 atoms, spin-polarised, light settings): from 26 s (98 k-points) to 40 s (128 k-points) on 16 vCPUs (AMD EPYC), summing to 95 s.", "r²SCAN relaxation (10 atoms, 196 k-points, 5 steps): 14 s on 16 vCPUs (AMD EPYC).", "r²SCAN single point with band energies (10 atoms, 256 k-points, bands at 115 k-points): 10 s on 16 vCPUs (AMD EPYC).", "r²SCAN single point with density of states (10 atoms, 147 k-points, 1,176-point k-mesh for the density of states): 16 s on 16 vCPUs (AMD EPYC).", "r²SCAN+SOC single point with density of states (10 atoms, 147 k-points, 1,176-point k-mesh for the density of states): 42 s on 16 vCPUs (AMD EPYC).", "Together these used 62 vCPU-minutes."]}}